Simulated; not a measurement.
{"formula": "AsI3", "space_group": "R-3", "property": "an insulator's optical gap, which is its quasiparticle gap less the exciton's binding", "method": {"name": "G₀W₀ with the Bethe–Salpeter equation, starting from the crystal as relaxed in r²SCAN+rVV10", "program": "dft", "as_run": ["Optical gap by G₀W₀ and the Bethe–Salpeter equation, in the DFT code, from r²SCAN's states on its structure from r²SCAN+rVV10. Spin–orbit coupling, phonons and the ions' screening are left out."], "by_quantity": ["optical gap: G₀W₀ and the Bethe–Salpeter equation, for the lowest exciton, which may be dark or indirect; estimated for the indirect exciton, with the direct one at 2.97 eV"], "in_general": "The lowest singlet exciton's binding energy is taken off G₀W₀'s gap from r²SCAN, which copper can make 1 eV too low. Spin–orbit coupling, phonons and the ions' screening are left out. The result missed 45 measured optical gaps above 3 eV by 0.4 eV on average, against HSE06's 0.8. It was 0.3 eV too high in d⁰ and f⁰ oxides under 5 eV, probably partly because our basis is incomplete, and averaged 0.3 too low above 5 eV. The DFT code calculates the quasiparticle levels and solves the equation. Our own scripts extrapolate both in k-points and basis, subtract the binding from the gap, and use the Wannier–Mott formula for an exciton that is too wide.", "caveats": ["No parameter was fitted to measurement, but r²SCAN is G₀W₀'s usual start here because it came nearest to measured gaps in tests, which may have included this crystal."]}, "notes": ["Optical gap by G₀W₀ and the Bethe–Salpeter equation, in the DFT code, from r²SCAN's states on its structure from r²SCAN+rVV10. Spin–orbit coupling, phonons and the ions' screening are left out."], "values": {"optical_gap_by_G₀W₀_and_the_Bethe–Salpeter_equation_in_eV": "2.9 (estimated for the indirect exciton, with the direct one at 2.97 eV)", "energy_of_the_lowest_direct_exciton_by_G₀W₀_and_the_Bethe–Salpeter_equation_in_eV": 2.97, "excess_of_the_least_direct_gap_over_the_band_gap_by_G₀W₀_before_the_exciton_in_eV": 0.07, "binding_energy_of_the_exciton_that_the_optical_gap_counts_in_eV": 0.21, "band_gap_by_G₀W₀_before_the_exciton_in_eV": 3.11, "is_found_to_have_a_dark_or_weak_lowest_exciton_with_no_bright_line_within_0.4_eV_(counted_as_no_if_its_brightness_isn't_calculated)": false}, "structure": {"cell": {"a": 7.156, "c": 20.419}, "sites": [["As", "6c", 0, 0, 0.1824], ["I", "18f", 0.0055, 0.3251, 0.7495]], "relaxed_in": "r²SCAN+rVV10", "starting_structure": "a measured one from the Crystallography Open Database"}, "notes_on_the_results": {"notes": ["Band gap by G₀W₀: 3.11 eV, indirect, from a point near k = (0.14, −0.07, 1.03) to a point near k = (0, 0, 0.67). At their nearest, the two edges' k-points lie 0.17 Å⁻¹ apart. The least direct gap is 3.18 eV, at a point near k = (0.03, 0, 0.83). Here k is in the reciprocal axes of the conventional cell.", "On r²SCAN's bands, all moved by one shift, the equation binds the lowest singlet exciton by 0.24 eV below the least direct gap, with an electronic permittivity of 6.30 in the random-phase approximation, after numerical corrections to the 0.25 and 0.24 eV that meshes of 64 and 125 k-points give. On G₀W₀'s own levels, by a run on a coarse mesh, that becomes 0.21 eV.", "The lowest singlet (2 states alike) is bright.", "Optical gap: 2.90 eV, with a numerical error of about 0.06 eV. That is an estimate of the indirect exciton's energy. Only the direct exciton is calculated, which lies at 2.97 eV, and the indirect one is taken to be bound as strongly. Light makes an indirect exciton only with a phonon, so absorption begins weakly.", "Spin–orbit coupling narrows r²SCAN's gap by 0.34 eV, which isn't included."], "on_the_method": {"caveats": ["Optical gap: 2.90 eV, with a numerical error of about 0.06 eV. That is an estimate of the indirect exciton's energy."], "uncertainty_of_the_calculation": {"optical gap": "0.06 eV"}}}, "run_times": {"this_calculation": ["G₀W₀@r²SCAN quasiparticle energies with their ground state, 3 runs (8 atoms): from 64 s (4 k-points, 751 bands, 100 eV screening cutoff) to 2.0 min (2×2×2 k-mesh, 751 bands, 100 eV screening cutoff) on 4 vCPUs (AMD EPYC), summing to 4.3 min.", "G₀W₀@r²SCAN quasiparticle energies with their ground state, 2 runs (8 atoms): 1.8 min (4 k-points, 1,519 bands, 165 eV screening cutoff) and 1.9 min (16 k-points, 751 bands, 100 eV screening cutoff) on 16 vCPUs.", "G₀W₀@r²SCAN quasiparticle energies with their ground state (8 atoms, 4 k-points, 2,939 bands, 260 eV screening cutoff): 3.8 min on 60 vCPUs (AMD EPYC).", "r²SCAN+rVV10 single point with band energies (8 atoms, 50 k-points, bands at 2 k-points): 18 s on 4 vCPUs (AMD EPYC).", "r²SCAN single point, 2 runs (8 atoms): 6 s (50 k-points) and 14 s (162 k-points) on 4 vCPUs (AMD EPYC).", "r²SCAN single point with band energies, 7 runs (8 atoms): from 6 s (50 k-points, bands at 3 k-points) to 26 s (162 k-points, bands at 53 k-points) on 4 vCPUs (AMD EPYC), summing to 1.7 min.", "r²SCAN DFPT permittivity and Born charges with their ground state (8 atoms, 98 k-points, 128-point k-mesh for the field's response in a reduced basis): 2.6 min on 16 vCPUs (AMD EPYC).", "BSE@r²SCAN singlet and triplet excitons with their ground state and RPA screening, 5 runs (8 atoms): from 41 s (3×3×3 k-mesh, 11 valence and 6 conduction bands, 242 empty bands in the screening, 50 eV screening cutoff) to 10 min (4×4×4 k-mesh, 11 valence and 6 conduction bands, 242 empty bands in the screening, 50 eV screening cutoff) on 16 vCPUs, summing to 20 min.", "BSE@G₀W₀@r²SCAN singlet exciton with its quasiparticle energies and ground state (8 atoms, 4×4×4 k-mesh, 11 valence and 6 conduction bands, 685 empty bands in the screening, 100 eV screening cutoff): 33 min on 16 vCPUs (Intel Xeon).", "r²SCAN+SOC single point with band energies (8 atoms, 50 k-points, with a search for the band edges over many further k-points): 2.6 min on 16 vCPUs (AMD EPYC).", "Together these used 21 vCPU-hours."]}}